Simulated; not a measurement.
{"formula": "CaInTaO5", "space_group": "C2/c", "property": "phonon spectrum", "method": {"name": "harmonic phonons by finite displacements in r²SCAN", "program": "Our DFT code for the forces and phonopy 4.13 for the interpolation, with our own scripts for the force constants and sums", "known_error": "In our tests of r²SCAN, 11 of 136 crystals with a measured structure had an imaginary mode, and in 7 crystals whose lowest mode was at 20i to 73i cm⁻¹, VASP's lay within 9 cm⁻¹ of it."}, "notes": ["The force constants are from frozen waves at 6 distinct wavevectors, on a superlattice that is at least 11 Å across.", "The LO–TO splitting is from Born charges and ε∞ found by perturbation theory in our DFT code with r²SCAN.", "The zone's boundary is listed only where a wave doubles the cell.", "The dispersion's lines are in the reciprocal axes of the conventional cell, and run from Γ up to the wave that doubles the primitive cell. A point with * is interpolated, which is least sure for the lowest branches, and can make a real mode imaginary. At ζ = 0 the longitudinal modes have their shift for that direction.", "A negative frequency is an imaginary one.", "Wavevectors q are in the reciprocal axes of the conventional cell. After ≡ comes the shortest equivalent one.", "The values leave out spin–orbit coupling.", "The remaining notes are on the crystal's structure and ground state.", "In a wide-gap oxide of Ti, V, Nb, Ta, Mo or W, the gap in r²SCAN is typically 0 to 15% below the measured edge of absorption, by our tests."], "caution": "Some of these results are doubtful; see the notes after them.", "structure": {"cell": {"a": 7.721, "b": 9.151, "c": 7.776, "beta": 118.78}, "sites": [["Ca", "4e", 0, 0.3053, 0.25], ["In", "4e", 0, 0.6631, 0.25], ["Ta", "4a", 0, 0, 0], ["O", "4e", 0, 0.0415, 0.25], ["O", "8f", 0.0147, 0.2172, 0.5367], ["O", "8f", 0.2091, 0.4977, 0.8631]], "relaxed_in": "r²SCAN", "starting_structure": "a calculated one from the Open Quantum Materials Database"}, "values": {"has_imaginary_modes": true, "most_imaginary_frequency_cm-1": -90, "most_imaginary_at": "Γ", "highest_frequency_cm-1": 889, "optical_frequencies_at_gamma_cm-1": [-90, 61, 69, 92, 96, 109, 126, 129, 143, 156, 157, 179, 193, 195, 210, 211, 242, 253, 267, 269, 272, 277, 313, 314, 316, 350, 366, 373, 388, 404, 424, 449, 450, 476, 502, 515, 570, 606, 628, 631, 633, 654, 733, 811, 887], "frequencies_at_zone_boundary_cm-1": {"q = (1/2, 1/2, 0)": [-78, 26, 46, 74, 74, 85, 92, 104, 104, 116, 120, 126, 139, 149, 179, 194, 208, 217, 225, 248, 257, 262, 267, 269, 277, 300, 315, 333, 348, 383, 387, 405, 423, 427, 433, 474, 475, 511, 514, 567, 620, 631, 633, 646, 733, 771, 799, 889], "q = (0, 0, 1/2)": [-61, -61, 59, 59, 75, 75, 121, 121, 136, 136, 140, 140, 160, 160, 186, 186, 214, 214, 238, 238, 244, 244, 267, 267, 296, 296, 313, 313, 360, 360, 377, 377, 432, 432, 449, 449, 494, 494, 578, 578, 638, 638, 643, 643, 748, 748, 855, 855], "q = (1/2, 1/2, 1/2)": [-55, 15, 65, 76, 79, 86, 109, 114, 132, 144, 147, 151, 165, 168, 170, 179, 206, 209, 224, 230, 242, 254, 265, 271, 287, 295, 314, 316, 361, 363, 394, 408, 423, 433, 438, 456, 484, 507, 590, 590, 599, 636, 638, 646, 739, 751, 850, 854], "q = (1, 0, 0) ≡ (0, 1, 0)": [-29, 29, 62, 80, 81, 103, 104, 107, 111, 112, 120, 137, 167, 168, 168, 176, 201, 211, 217, 231, 246, 262, 267, 272, 287, 311, 314, 329, 353, 374, 384, 404, 420, 430, 437, 468, 509, 511, 522, 569, 629, 629, 632, 633, 731, 744, 816, 886], "q = (1, 0, 1/2)": [49, 49, 82, 82, 91, 91, 128, 128, 134, 134, 150, 150, 152, 152, 162, 162, 203, 203, 233, 233, 242, 242, 281, 281, 296, 296, 310, 310, 365, 365, 402, 402, 416, 416, 458, 458, 504, 504, 591, 591, 607, 607, 640, 640, 745, 745, 851, 851]}, "dispersion_cm-1": {"(ζ, 0, 0)": {"ζ = 0": [-90, 0, 0, 0, 62, 70, 92, 96, 109, 127, 129, 156, 156, 179, 193, 195, 209, 210, 211, 242, 253, 267, 269, 273, 277, 313, 316, 350, 352, 373, 377, 388, 424, 425, 449, 450, 476, 502, 515, 606, 626, 628, 633, 654, 733, 768, 811, 887], "ζ = 1/2*": [-80, 25, 41, 70, 71, 75, 86, 100, 104, 113, 120, 143, 144, 154, 168, 190, 217, 217, 232, 235, 254, 267, 267, 271, 286, 314, 319, 335, 356, 376, 381, 389, 424, 430, 435, 447, 499, 509, 512, 565, 623, 632, 634, 640, 735, 775, 801, 889], "ζ = 1": [-29, 29, 62, 80, 81, 103, 104, 107, 111, 112, 120, 137, 167, 168, 168, 176, 201, 211, 217, 231, 246, 262, 267, 272, 287, 311, 314, 329, 353, 374, 384, 404, 420, 430, 437, 468, 509, 511, 522, 569, 629, 629, 632, 633, 731, 744, 816, 886]}, "(0, ζ, 0)": {"ζ = 0": [-90, 0, 0, 0, 61, 69, 95, 96, 109, 126, 129, 143, 156, 157, 179, 193, 195, 210, 212, 242, 253, 267, 269, 272, 277, 313, 313, 324, 357, 366, 388, 404, 424, 449, 450, 476, 498, 502, 515, 570, 628, 631, 633, 654, 712, 751, 811, 887], "ζ = 1/2*": [-79, 33, 55, 73, 78, 83, 102, 107, 110, 118, 138, 146, 149, 160, 166, 169, 205, 206, 227, 240, 247, 255, 268, 277, 284, 306, 319, 334, 343, 367, 391, 405, 424, 430, 444, 474, 506, 512, 512, 570, 625, 630, 637, 642, 717, 751, 815, 887], "ζ = 1": [-29, 29, 62, 80, 81, 103, 104, 107, 111, 112, 120, 137, 167, 168, 168, 176, 201, 211, 217, 231, 246, 262, 267, 272, 287, 311, 314, 329, 353, 374, 384, 404, 420, 430, 437, 468, 509, 511, 522, 569, 629, 629, 632, 633, 731, 744, 816, 886]}, "(0, 0, ζ)": {"ζ = 0": [-90, 0, 0, 0, 65, 92, 96, 100, 109, 127, 129, 145, 156, 179, 193, 195, 208, 211, 223, 242, 253, 267, 269, 277, 284, 313, 316, 321, 350, 373, 373, 388, 424, 436, 449, 450, 476, 502, 557, 606, 628, 630, 633, 654, 733, 765, 811, 887], "ζ = 1/4*": [-85, 32, 35, 46, 72, 87, 90, 112, 121, 131, 138, 152, 153, 172, 176, 200, 209, 217, 224, 245, 248, 256, 267, 272, 285, 310, 311, 333, 336, 371, 374, 384, 427, 435, 447, 450, 484, 500, 565, 595, 632, 634, 636, 652, 740, 757, 826, 879], "ζ = 1/2": [-61, -61, 59, 59, 75, 75, 121, 121, 136, 136, 140, 140, 160, 160, 186, 186, 214, 214, 238, 238, 244, 244, 267, 267, 296, 296, 313, 313, 360, 360, 377, 377, 432, 432, 449, 449, 494, 494, 578, 578, 638, 638, 643, 643, 748, 748, 855, 855]}}, "density_of_states": {"bin_width_cm-1": 50, "percent_of_modes": [2, 9, 11, 9, 9, 10, 6, 6, 8, 4, 3, 3, 8, 0, 3, 2, 2, 2], "percent_imaginary": 2.3}, "mean_frequency_cm-1": null, "zero_point_energy_meV_per_atom": null, "vibrational_entropy_J_per_K_mol_atoms": null, "isochoric_heat_capacity_J_per_K_mol_atoms": null}, "ground_state": {"method": "r²SCAN", "program": "our DFT code", "energy_above_hull_meV_per_atom": 126, "magnetic_order": "none"}, "notes_on_the_results": {"notes": ["There are imaginary modes at 5 of the 6 wavevectors that were calculated. The lowest calculated mode is 90i cm⁻¹ at Γ. It has 48% of its kinetic energy on O, 26% on In and 25% on Ca. O moves furthest. So the crystal would distort at 0 K, unless zero-point motion prevents it. Heat can make such a structure stable, which harmonic phonons can't show.", "The optical frequencies at Γ are without the shift of the longitudinal modes, which takes none above the highest.", "The sums over the modes don't count as values, since they need every mode to be real. With every imaginary mode, which is 2.3% of all, taken as a real one of the same size, the sums over the zone give a mean frequency of 335 cm⁻¹, a zero-point energy of 62.3 meV per atom, and at 298 K an entropy of 22.7 and a heat capacity of 19.5 J/(K·mol of atoms). The lowest gap in the spectrum runs from 654 to 712 cm⁻¹.", "The remaining notes are on the crystal's structure and ground state.", "The crystal's relaxation moved far from the starting structure."]}, "run_times": {"this_property": ["Our DFT code, r²SCAN single point, 31 runs (16 atoms, 72 k-points): 15 to 79 s each on 4 vCPUs, summing to 14 min.", "Our DFT code, r²SCAN single point, 91 runs (32 atoms, 36 k-points): 10 to 64 s each on 16 vCPUs, summing to 24 min.", "Our DFT code, r²SCAN DFPT permittivity and Born charges with their ground state (16 atoms, 36 k-points, further k-points of its own for the field's response): 17 s on 16 vCPUs (AMD EPYC).", "phonopy, phonon spectrum and thermal properties from given force constants (16 atoms): 6 s on 4 vCPUs (AMD EPYC).", "phonopy, phonon density of states from given force constants (16 atoms): 3 s on 4 vCPUs (AMD EPYC).", "phonopy, phonon dispersion from given force constants (16 atoms): 2 s on 4 vCPUs (AMD EPYC).", "Together these used 7.5 vCPU-hours."]}}